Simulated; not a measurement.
{"material": "amorphous Sb₃₀Te₇₀", "nominal_atomic_percent": {"Sb": 30.0, "Te": 70.0}, "how_its_cells_were_made": "A learned potential (a NEP) cooled 6 melts of about 100 atoms (starting temperature 1200 K) at 0.7 to 6.3 K/ps, under 0.3 GPa, and another, PET-MAD, annealed them. VASP, in r²SCAN+rVV10 without spin, then relaxed each glass's atoms and volume at 0 K. The melts were cooled under a load, which was chosen to bring six trial glasses near their measured densities. So fast a quench leaves more disorder than a real glass has, and the composition may really crystallise or unmix.", "cell": "Number 2 of 6. One cell's values scatter about the glass's.", "atoms_in_the_cell": {"Sb": 30, "Te": 70}, "structure": {"method": "A learned potential's quench, last relaxed in r²SCAN+rVV10 by our DFT code.", "cubic_cell_side_angstrom": 15.254, "positions_angstrom": {"Sb": [[7.57, 14.67, 2.8], [10.85, 6.7, 9.98], [12.88, 15.19, 5.5], [2.17, 8.4, 7.49], [11.55, 8.04, 14.25], [9.34, 5.13, 6.7], [7.84, 7.01, 13.37], [2.33, 11.29, 5.0], [6.9, 12.0, 7.88], [0.24, 8.74, 1.96], [7.84, 12.6, 11.83], [0.85, 12.46, 13.35], [14.83, 5.53, 9.43], [0.12, 1.59, 2.57], [9.95, 2.46, 2.16], [1.47, 3.2, 6.28], [4.56, 11.92, 1.49], [11.44, 4.23, 13.57], [6.93, 2.68, 5.05], [8.76, 7.35, 3.39], [5.93, 9.4, 5.0], [6.62, 0.81, 9.54], [0.22, 6.22, 14.27], [2.36, 3.61, 11.6], [3.51, 0.07, 14.58], [0.83, 11.95, 8.81], [13.15, 9.83, 10.93], [9.49, 12.5, 4.82], [10.71, 13.43, 8.88], [12.38, 0.61, 14.57]], "Te": [[5.95, 6.15, 11.37], [6.44, 0.05, 13.8], [12.86, 8.15, 8.2], [13.29, 6.53, 12.36], [1.71, 6.41, 11.09], [6.4, 8.71, 2.33], [9.56, 10.12, 0.35], [9.29, 5.73, 1.15], [0.52, 14.64, 15.14], [6.57, 9.62, 13.5], [9.66, 2.29, 5.3], [11.36, 5.91, 4.69], [0.58, 9.13, 14.4], [12.29, 0.58, 8.59], [15.22, 14.88, 7.09], [8.79, 10.92, 9.68], [1.53, 11.45, 2.25], [3.17, 3.74, 4.15], [6.53, 5.5, 0.12], [14.27, 2.98, 4.77], [12.47, 8.35, 5.37], [13.68, 6.35, 1.24], [3.63, 12.21, 13.68], [9.59, 14.77, 11.25], [13.11, 12.6, 10.38], [7.02, 2.13, 2.02], [3.21, 2.76, 0.18], [9.38, 4.6, 11.65], [8.62, 7.34, 8.42], [3.08, 0.47, 11.6], [7.18, 13.04, 0.53], [15.18, 10.46, 6.49], [2.94, 8.45, 4.73], [0.68, 14.46, 11.27], [13.13, 10.49, 13.87], [10.41, 14.88, 2.38], [3.88, 1.2, 8.39], [4.04, 6.07, 13.75], [4.26, 4.2, 8.21], [7.04, 3.57, 8.23], [4.86, 7.16, 7.88], [6.92, 5.6, 4.88], [1.79, 14.58, 4.87], [11.78, 4.34, 8.25], [10.08, 8.93, 11.93], [9.79, 1.88, 14.45], [13.05, 2.6, 1.21], [4.38, 14.73, 6.23], [8.28, 14.28, 6.86], [6.03, 2.21, 11.91], [13.54, 10.84, 2.39], [0.78, 9.88, 10.74], [3.85, 8.95, 13.94], [12.05, 12.44, 6.03], [13.18, 2.32, 12.39], [5.43, 12.12, 4.34], [0.82, 2.92, 13.94], [2.7, 6.61, 1.25], [3.97, 14.63, 2.13], [0.41, 5.82, 6.71], [0.43, 2.81, 9.7], [10.29, 2.42, 9.61], [10.72, 12.16, 14.2], [8.77, 10.09, 6.06], [5.61, 13.32, 10.23], [14.32, 14.29, 3.1], [5.05, 8.58, 10.29], [10.95, 9.89, 2.89], [3.53, 10.88, 8.26], [1.01, 4.97, 2.71]]}}, "density": {"method": "The volume that VASP's r²SCAN+rVV10 gave after the learned potential's quench.", "known_error": "It was about 4% under the measured density in 32 chalcogenide glasses and films.", "g_per_cm3": 5.89}, "thermal_conductivity": {"method": "Calculated by the harmonic theory of Allen and Feldman, in r²SCAN+rVV10 without spin, by our plane-wave PAW DFT code. That relaxed the cell's atoms again at its volume, to 0.003 eV/Å, and found its force constants by perturbation theory, at 300 eV and Γ. They were interpolated to 4×4×4 wavevectors. The long-ranged forces of the Born charges are left out in this cell, where the filled and empty levels at that k-point, which may be a defect's, lie within 0.5 eV, and the levels there are smeared by 0.05 eV. A mode's diffusivity sums its couplings to the others by the heat flux, and we gave that sum's delta function a Gaussian's standard deviation of 0.26 meV, which is four spacings of the lower half of the modes. The modes have Bose–Einstein statistics, and the structure is frozen at every temperature. Anharmonicity, the long free paths of sound waves, any electrons' heat and a film's interfaces are left out.", "known_error": "It usually reads low, and it failed its check on changes. For about 35 chalcogenide glasses and films at room temperature, it gave a median of about 0.75 of the measured value, and 0.6 to 1.15 for eight in ten. Most bulk selenides read about 0.7, as did Ge₂Sb₂Te₅, the best-measured film, while one laboratory's films and two Te-rich glasses mostly read high. It followed the changes among bulk Ge–Ga–Se glasses, but among like tellurides it did worse than assuming none. Other temperatures are unchecked, and many such glasses soften or crystallise below 600 K.", "at_300_k_w_per_m_k": 0.155, "along_x_y_and_z_at_300_k_w_per_m_k": [0.145, 0.164, 0.156], "by_temperature_w_per_m_k": {"100 K": 0.145, "150 K": 0.151, "200 K": 0.153, "250 K": 0.154, "300 K": 0.155, "400 K": 0.155, "500 K": 0.156, "600 K": 0.156}}, "notes_on_the_results": {"remarks": ["5 of the 6 melts showed Bragg peaks at first, and ended amorphous only when cooled again, faster."]}, "run_times": ["r²SCAN+rVV10 relaxation, perturbation theory and Allen–Feldman sums in our DFT code (100 atoms): 3,091 s on 16 vCPUs (AMD EPYC)."]}